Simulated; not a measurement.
{"formula": "SrPd2Pt", "space_group": "R-3m", "property": "plasma frequency and Fermi velocity", "method": {"name": "r²SCAN", "program": "The DFT code and BoltzTraP2 26.3.1", "known_error": "In our tests on 28 metals, its plasma frequencies missed the measured ones by 13% in the median and were mostly too high, most of all in the magnets Fe and FeSn, at 1.7 and 2.6 times the measured."}, "notes": ["BoltzTraP2 interpolated the bands from 1794 irreducible k-points. The sums over the Fermi surface are at 300 K, without spin–orbit coupling. The plasma frequency is Drude's, unscreened. All electrons are taken to have one mean free path λ, which isn't calculated. Correlations that make electrons heavier are left out."], "values": {"plasma_frequency_eV": 2.59, "rms_fermi_velocity_1e5_m_per_s": 2.63, "resistivity_times_mean_free_path_1e-16_ohm_m2": 23.1, "lowest_plasma_frequency_eV": 2.39, "highest_plasma_frequency_eV": 2.68, "resistivity_times_mean_free_path_along_best_axis_1e-16_ohm_m2": 22.0, "resistivity_times_mean_free_path_along_worst_axis_1e-16_ohm_m2": 25.6}, "structure": {"cell": {"a": 5.501, "c": 26.566}, "sites": [["Sr", "3a", 0, 0, 0], ["Sr", "6c", 0, 0, 0.14], ["Pd", "18h", 0.1661, 0.8339, 0.2507], ["Pt", "3b", 0, 0, 0.5], ["Pt", "6c", 0, 0, 0.3321]], "relaxed_in": "r²SCAN", "starting_structure": "a calculated one from the Open Quantum Materials Database"}, "ground_state": {"method": "r²SCAN", "program": "dft", "energy_above_hull_meV_per_atom": 59, "magnetic_order": "none"}, "notes_on_the_results": {"notes": ["The plasma frequency is 2.68 eV in the ab plane and 2.39 along c, with a root mean square of 2.59. On their own k-mesh, these sums have 0.72 states per eV and atom at the Fermi level.", "The resistivity times λ is 22.0 × 10⁻¹⁶ Ω m² in the ab plane and 25.6 along c, with a harmonic mean of 23.1."]}, "run_times": {"this_property": ["r²SCAN single point with band energies (12 atoms, 196 k-points, bands at 48 k-points): 45 s on 4 vCPUs (Intel Xeon).", "r²SCAN single point with band energies, 10 runs (12 atoms, 196 k-points): from 20 s (bands at 320 k-points) to 54 s (bands at 290 k-points) on 16 vCPUs, summing to 5.1 min.", "BoltzTraP2, band interpolation and Boltzmann transport, 5 runs (12 atoms, 7 bands): from 3 s (48 irreducible k-points) to 23 s (1,794 irreducible k-points) on 4 vCPUs (AMD EPYC), summing to 39 s.", "Together these used 87 vCPU-minutes."]}}